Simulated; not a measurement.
{"formula": "Mg6PdIn5", "space_group": "Cmmm", "property": "relaxed structure and formation energy", "method": {"name": "r²SCAN", "program": "dft", "known_error": "On alloys and other crystals with few anions or none in our tests, it missed measured formation enthalpies by 0.05 eV per atom and volumes by 1.5% on average. Its competing phases and elements may have used any of our builds. Put on one zero, their energies agreed within 0.13 meV per atom in nine of ten, but about one magnetic run in fifty ended in another state."}, "notes": ["A learned potential took the relaxation's first steps, and DFT finished it. No distortion of lower symmetry was looked for, except any that an order of spins or orbitals brings, so the crystal may be unstable against one.", "The hull is built from a list of measured and predicted phases of these elements, in the same method. Most of those were relaxed by a learned potential and then loosely by DFT, which in a few left the potential's cell as it was.", "In our tests the cohesive energies of 22 transition metals missed by 0.4 eV per atom on average, and a compound carries its elements' errors in proportion.", "The states at the Fermi level are averaged over about 0.1 eV.", "A label such as Mg1 counts that element's sites, in the structure's order.", "The formation energy is relative to hcp Mg, fcc Pd (ferromagnetic in r²SCAN, unlike the real metal; the moments lower that metal by about 10 meV per Pd atom) and tetragonal In.", "Our list of phases has no other structure of this formula, so none was compared."], "values": {"formation_energy_eV_per_atom": -0.217, "energy_above_hull_meV_per_atom": 30, "cohesive_energy_eV_per_atom": 2.41, "band_gap_eV": 0.0, "states_at_fermi_level_per_eV_per_atom": 0.34, "unenhanced_sommerfeld_coefficient_mJ_per_K2_per_mol_of_atoms": 0.8, "density_g_per_cm3": 5.38, "volume_Å3_per_atom": 21.26, "magnetic_order": "none", "dimensions_of_bonding": 3, "is_polar": false, "nearest_neighbours_Å": {"Mg–In": 2.91, "Mg–Pd": 2.93, "In–In": 3.1}, "neighbours": {"Mg1": "6 In (2 at 2.91, 2 at 3.16 and 2 at 3.18 Å), 2 Pd at 3.03 Å and 4 Mg at 3.10 Å [cuboctahedron]", "Mg2": "1 Pd at 2.93 Å, 7 In at 2.99 to 3.22 Å and 4 Mg (2 at 3.10 and 2 at 3.24 Å) [cuboctahedron]", "Pd": "8 Mg (4 at 2.93 and 4 at 3.03 Å) and 4 In at 3.04 Å [cuboctahedron]", "In1": "8 Mg at 3.16 Å and 4 In at 3.17 Å [cuboctahedron]", "In2": "8 Mg (2 at 2.91, 4 at 2.99 and 2 at 3.15 Å), 2 Pd at 3.04 Å and 2 In at 3.38 Å [cuboctahedron]", "In3": "4 In (2 at 3.10 and 2 at 3.17 Å) and 8 Mg (2 at 3.18, 4 at 3.21 and 2 at 3.22 Å) [cuboctahedron]"}, "lowest_mixture_of_other_formulas": [{"formula": "MgIn", "space_group": "P4/mmm", "share_of_atoms": 0.5, "formation_energy_eV_per_atom": -0.136, "structure_is_from": "the Materials Project"}, {"formula": "Mg5Pd2In4", "space_group": "Pbam", "share_of_atoms": 0.393, "formation_energy_eV_per_atom": -0.38, "structure_is_from": "Alexandria"}, {"formula": "Mg6PdIn2", "space_group": "P-62m", "share_of_atoms": 0.107, "formation_energy_eV_per_atom": -0.283, "structure_is_from": "OQMD"}], "energy_above_that_mixture_meV_per_atom": 30}, "structure": {"cell": {"a": 4.461, "b": 13.32, "c": 8.586}, "sites": [["Mg", "4k", 0, 0, 0.2393], ["Mg", "8n", 0, 0.3381, 0.2309], ["Pd", "2b", 0.5, 0, 0], ["In", "2c", 0.5, 0, 0.5], ["In", "4i", 0, 0.1547, 0], ["In", "4j", 0, 0.1693, 0.5]], "relaxed_in": "r²SCAN", "before_relaxation": {"source": "a calculated one from the Alexandria database", "space_group": "Cmmm", "cell": {"a": 4.576, "b": 13.451, "c": 8.523}, "sites": [["Mg", "4k", 0, 0, 0.243], ["Mg", "8n", 0, 0.3393, 0.231], ["Pd", "2b", 0.5, 0, 0], ["In", "2c", 0.5, 0, 0.5], ["In", "4i", 0, 0.1538, 0], ["In", "4j", 0, 0.1703, 0.5]]}}, "notes_on_the_results": {"notes": ["The relaxed crystal is itself among the listed phases, one from Alexandria.", "No moments survive from a start with parallel spins."]}, "run_times": {"relaxation_and_ground_state": ["The learned potential PET-MAD, first guess at the structure, which DFT may not use (12 atoms): 14 s on 4 vCPUs (AMD EPYC).", "r²SCAN single point, 3 runs (12 atoms): from 12 s (120 k-points, light settings) to 18 s (120 k-points, spin-polarised, light settings) on 4 vCPUs (AMD EPYC), summing to 45 s.", "r²SCAN single point (12 atoms, 400 k-points): 13 s on 16 vCPUs (AMD EPYC).", "r²SCAN relaxation, 2 runs (12 atoms, 6 steps): 11 s (144 k-points) and 21 s (400 k-points) on 16 vCPUs (AMD EPYC).", "r²SCAN single point with band energies (12 atoms, 162 k-points, bands at 168 k-points): 15 s on 16 vCPUs (AMD EPYC).", "Together these used 20 vCPU-minutes."]}}